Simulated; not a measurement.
{"formula": "SrCu3Si", "space_group": "P4/nmm", "property": "optical response and colour of a metal", "method": {"name": "r²SCAN", "program": "dft", "known_error": "In our tests on 21 metals, its reflectance near 633 nm missed the measured one by 4 percentage points in the median, but by 19 to 28 in copper, TiN and AuAl₂, and in an earlier test by 38 in VN."}, "notes": ["The spectrum is that of independent particles, without local fields or spin–orbit coupling. The free electrons' damping isn't calculated, but taken as 0.1 eV. The transitions between bands are smeared by 0.1 eV, and their lifetimes, which would smooth peaks and dips, are left out.", "A reflectance is a flat surface's at normal incidence, and the colour is that of its mirror reflection in daylight. They and ε are means over polarisations. The film is free-standing and has that mean ε, and the sunlight is AM1.5G. The sphere is far smaller than the wavelength, and a value for a range is a mean over photon energy.", "r²SCAN puts the filled d bands of Cu too high, so any transitions from them begin too low, in a true metal by some tenths of an eV.", "The lowest plasmon is taken as the first energy at which ε₁ rises through zero with an ε₂ under 2, or under 5 if that zero is sharp. The strongest peak of energy loss can lie far higher. Over 8 eV ε₁ often grazes zero, so the plasmon can be many eV wide, and another zero could have counted. Its energy hasn't been tested against measurement."], "structure": {"origin_choice": 2, "cell": {"a": 5.948, "c": 4.95}, "sites": [["Sr", "2a", 0.75, 0.25, 0], ["Cu", "2c", 0.25, 0.25, 0.2185], ["Cu", "4e", 0, 0, 0.5], ["Si", "2c", 0.25, 0.25, 0.7263]], "relaxed_in": "r²SCAN", "starting_structure": "a calculated one, made by putting other elements into a structure from the Materials Project or the Crystallography Open Database and relaxing it with the learned potential PET-OMat"}, "values": {"unscreened_plasma_energy_of_free_electrons_eV": 5.29, "least_unscreened_plasma_energy_over_polarisations_eV": 4.72, "polarisation_of_plasmon_and_onset": "along c", "lowest_plasmon_eV": 12.0, "interband_onset_eV": null, "reflectance_percent": {"450 nm": 53, "550 nm": 60, "633 nm": 61, "650 nm": 60}, "permittivity_at_633_nm": {"ε1": -6.5, "ε2": 16}, "interband_ε2": {"0.5 eV": 12, "0.75 eV": 7.8, "1 eV": 15, "1.25 eV": 20, "1.5 eV": 22, "2 eV": 15, "3 eV": 7.1, "5 eV": 5.0}, "plasmonic_quality_−ε1/ε2_at_633_nm": 0.4, "colour_CIELAB": {"L*": 82, "a*": -2, "b*": 6, "C*": 7}, "sunlight_absorbed_by_an_opaque_piece_percent": 39, "daylight_through_a_10_nm_film_percent": 32, "width_of_hyperbolic_range_eV": 0.0, "absorption_of_a_small_sphere_in_water_um2_per_um3": {"400 to 700 nm": 26, "700 to 1350 nm": 6.6}, "mean_interband_ε2_from_800_to_2500_nm": 15}, "ground_state": {"method": "r²SCAN", "program": "dft", "energy_above_hull_meV_per_atom": 57, "magnetic_order": "none"}, "notes_on_the_results": {"notes": ["The free electrons' plasma energy is 5.29 eV (4.7 across c and 6.3 along c). The plasmon is given for light polarised along c, where the crystal conducts best. That polarisation's ε₁ first rises through zero at 4.11 eV, but with an ε₂ of 5.5 that is too damped to count as a plasmon. The lowest zero that is sharp, or has little loss, is the plasmon at 12.00 eV.", "Up to 8 eV, the mean ε₂ of the transitions between bands has a local peak of 22 at 1.4 eV. For light polarised along c, the ε₂ of the transitions between bands is already over 1 at 0.3 eV, the lowest energy that is looked at, so no onset is given. A clear window, in which it stays under 1 just above the plasmon, is looked for only where the plasmon lies under 5 eV.", "At 633 nm, by axis, ε is −2.1 + 18i across c and −15 + 13i along c. Depending on the polarisation, it reflects 54% across c and 74% along c, a contrast of 20 points.", "The absorption of a small sphere of it in water has no strong, clear peak between 0.5 and 5 eV, but rises to 78 μm² per μm³ by 5 eV. The sphere's plasmon needs ε₁ near −3.5 and a small ε₂.", "From 1.16 eV to 1.59 eV, ε₁ is negative for one polarisation and positive for another, and that is the widest of several such stretches. But to count as hyperbolic it has to be larger in size than ε₂ in both, and no such range is 0.05 eV wide. Within that stretch it comes nearest at 1.32 eV, where ε is 2.0 + 19i across c and −13 + 30i along c."]}, "run_times": {"this_property": ["r²SCAN single point with independent-particle optics (10 atoms, 300 k-points, 150-point k-mesh for the optics, 134 bands, k·p interpolation between the k-points): 66 s on 4 vCPUs (AMD EPYC)."]}}